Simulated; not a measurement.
{"molecule": "Mo(EtCp)(CO)2", "what": "The cross section and rate for the ionisation of dicarbonyl(ethylcyclopentadienyl)molybdenum by electrons, with its polarisability, in the gas", "formula": "C9H9MoO2", "ligands": {"EtCp": "ethylcyclopentadienyl", "CO": "carbonyl"}, "about": "Each species is calculated as one molecule in vacuum, in its lowest form found. Molecules are chosen to fill series, and some have never been made.", "series": ["The ions of M(EtCp)(CO)2, in the gas", "The ions of Mo(CO)2X, in the gas", "The ions of Mo(EtCp)(CO)ₙ, in the gas"], "method": {"structure": "The lowest form found of the neutral, a doublet, from starts that the learned potential OrbMol-v2 proposed. It was relaxed in ωB97X-D3(BJ), in PySCF.", "cross_section": "The binary-encounter-Bethe (BEB) model of Kim and Rudd (Phys. Rev. A 50, 3954), a formula with no fitted constant, on the binding and kinetic energies of Hartree–Fock orbitals from PySCF 2.15.1. Those are in def2-TZVP. The level with the largest share (84%) of the orbital that ωB97X-D3(BJ)'s ion lacks is moved to ωB97M-V's vertical ionisation energy, as is any that lies above that, and the others keep Hartree–Fock's energies, which are often too deep. The rates depend strongly on those levels, so they're rougher than the peak. It's the total over all the ions that a collision gives, but leaves out excitation followed by autoionisation. Orbitals of like energies are listed together. Atoms beyond Ne have that basis uncontracted, and SBKJC core potentials, after Huo and Kim (Chem. Phys. Lett. 319, 576). Ionisation from those cores is left out.", "on_G₀W₀'s_levels": "The same sum, on ωB97X-D3(BJ)'s orbitals in that basis, with their binding energies from PySCF's G₀W₀ (density-fitted, by analytic continuation), and with no level moved. Each estimates a band of the photoelectron spectrum, without spin–orbit coupling, though beyond about 20 eV a real band often breaks up into satellites. Levels that DFT puts deeper than 40 eV only keep DFT's energies, and are marked so. A level's make-up is Löwdin's, in the free atoms' orbitals. Each spin has levels of its own, which only roughly stand for the ion's multiplets.", "dipole_and_polarisability": "ωB97M-V without its VV10 term, in PySCF, with all electrons in x2c-TZVPPall and diffuse functions. The polarisability is the electronic part alone, from the dipole in small static fields."}, "checks_against_measurements": ["On 1 measured peak cross section of a transition metal's compound, BEB on Hartree–Fock's levels is off by 0.30 Å² (2.0%), but that is too few to judge. BEB on G₀W₀'s levels is off by 9.7%.", "The rates, and the cross sections away from the peak, aren't checked.", "On 23 measured first photoelectron bands of transition metals' compounds (mostly closed shells), G₀W₀ is off by a mean of 0.25 eV (2.6%) and at most 0.7 eV, which passes the limit of 5% that was set beforehand. Their deeper levels aren't checked.", "On 16 measured polarisabilities (of hydrides, halides, three metallocenes and OsO4), ωB97M-V is off by a mean of 0.31 Å³ (3.6%), which passes the limit of 6% that was set beforehand, as do its trends. It had no case like this one, so this counts as unchecked."], "doubts": ["Some of these results are doubtful; see the notes after them."], "vertical_ionisation_energy_eV": {"ωB97M-V": 6.94, "PBE0-D3(BJ)": 7.02, "r²SCAN-D4": 7.05, "B2GP-PLYP-D3(BJ)": 7.09}, "Hartree–Fock_orbitals_[binding_eV,kinetic_eV,electrons]": [[7.8, 44.8, 1], [8.2, 41.4, 2, "moved to the ionisation energy"], [8.5, 46.5, 2], [9.7, 32.1, 2], [10.0, 35.8, 1], [10.3, 36.5, 1], [13.5, 32.5, 4], [13.7, 35.2, 2], [14.5, 30.7, 2], [14.8, 35.8, 2], [15.3, 35.6, 4], [15.8, 48.6, 3], [16.0, 36.3, 1], [16.2, 41.0, 2], [16.2, 44.7, 2], [16.6, 50.3, 3], [16.9, 50.7, 1], [17.2, 38.3, 3], [17.5, 43.4, 1], [18.9, 30.8, 2], [20.1, 32.5, 2], [20.6, 45.9, 1], [20.7, 37.8, 1], [20.8, 58.5, 1], [21.1, 65.1, 3], [23.3, 35.9, 2], [26.4, 40.6, 4], [28.9, 36.6, 2], [32.3, 38.8, 2], [39.8, 76.8, 4], [48.9, 49.7, 2], [50.3, 49.1, 4], [80.9, 32.6, 2], [306.6, 436.0, 18], [560.9, 794.4, 4]], "BEB_cross_section_Å²": {"8 eV": 0.3, "10 eV": 1.3, "12 eV": 2.76, "15 eV": 4.93, "20 eV": 9.88, "30 eV": 17.8, "50 eV": 24.7, "70 eV": 26.4, "100 eV": 26.0, "200 eV": 21.0, "500 eV": 12.5, "1000 eV": 7.63}, "its_peak": {"eV": 78, "Å²": 26.5}, "BEB_rate_coefficient_for_Maxwellian_electrons_m³_per_s": {"kT = 2 eV": {"value": 1.6e-15, "with_the_methods'_highest_and_lowest_ionisation_energies": [1.5e-15, 1.6e-15]}, "kT = 3 eV": {"value": 8.4e-15, "with_the_methods'_highest_and_lowest_ionisation_energies": [8.2e-15, 8.4e-15]}, "kT = 5 eV": {"value": 4.2e-14, "with_the_methods'_highest_and_lowest_ionisation_energies": [4.1e-14, 4.2e-14]}, "kT = 10 eV": {"value": 1.9e-13, "with_the_methods'_highest_and_lowest_ionisation_energies": [1.9e-13, 1.9e-13]}}, "on_G₀W₀'s_levels": {"G₀W₀_levels_[binding_eV,kinetic_eV,electrons,make-up]": [[7.0, 46.1, 2, "66% Mo 4d"], [7.3, 47.7, 2, "68% Mo 4d"], [7.6, 47.6, 1, "65% Mo 4d"], [9.4, 35.7, 2, "74% C 2p"], [9.6, 34.2, 2, "78% C 2p"], [12.6, 34.3, 6, "69% C 2p, 26% H 1s"], [13.3, 37.1, 4, "70% C 2p"], [13.6, 45.9, 2, "44% C 2p"], [14.0, 35.4, 2, "70% C 2p"], [14.2, 42.0, 3, "52% C 2p, 23% O 2p"], [14.3, 46.2, 1, "42% C 2p, 36% O 2p"], [14.4, 48.8, 5, "52% O 2p, 36% C 2p"], [14.7, 43.4, 1, "45% C 2p, 33% O 2p"], [14.8, 37.6, 1, "56% C 2p"], [14.8, 48.1, 2, "48% O 2p, 37% C 2p"], [15.0, 48.5, 1, "45% O 2p, 36% C 2p"], [15.7, 29.0, 2, "64% C 2p"], [17.1, 32.8, 2, "60% C 2p, 21% H 1s"], [17.6, 68.1, 2, "50% O 2p"], [17.9, 38.1, 1, "43% C 2p, 20% H 1s"], [17.9, 58.8, 2, "34% O 2p, 25% C 2s"], [18.0, 33.7, 1, "49% C 2p, 23% H 1s"], [18.4, 36.3, 2, "50% C 2p, 24% C 2s"], [20.6, 36.7, 2, "37% C 2s, 32% C 2p"], [22.7, 41.5, 4, "53% C 2s, 29% C 2p"], [24.9, 37.4, 2, "59% C 2s, 20% C 2p"], [27.2, 39.4, 2, "63% C 2s, 23% C 2p"], [33.2, 77.9, 4, "58% O 2s"], [44.4, 49.4, 5, "97% Mo 4p", "DFT's"], [44.9, 49.4, 1, "97% Mo 4p", "DFT's"], [71.5, 33.0, 2, "94% Mo 4s", "DFT's"], [280.5, 435.4, 18, "99% C 1s", "DFT's"], [524.1, 793.7, 4, "100% O 1s", "DFT's"]], "BEB_cross_section_Å²": {"8 eV": 0.412, "10 eV": 1.66, "12 eV": 3.21, "15 eV": 6.15, "20 eV": 12.5, "30 eV": 21.6, "50 eV": 29.0, "70 eV": 30.6, "100 eV": 29.9, "200 eV": 23.9, "500 eV": 14.1, "1000 eV": 8.58}, "its_peak": {"eV": 74, "Å²": 30.7}, "BEB_rate_coefficient_for_Maxwellian_electrons_m³_per_s": {"kT = 2 eV": 1.9e-15, "kT = 3 eV": 1e-14, "kT = 5 eV": 5.2e-14, "kT = 10 eV": 2.3e-13}, "agreement": "Its first level, at 6.96 eV, is within 1% of ωB97M-V's vertical ionisation energy without its spin–orbit shift. Its peak is 16% above that on Hartree–Fock's levels, and its rate at kT = 3 eV is 24% above theirs."}, "in_ωB97M-V": {"dipole_moment_D": 3.9, "mean_polarisability_Å³": 22.1}, "atoms_in_ωB97X-D3(BJ)_Å": "Mo 0.000 0.000 0.000; C 1.750 -0.199 -1.382; C 1.665 -1.445 -0.673; C 2.740 -2.014 0.217; C 2.237 -2.978 1.289; C 0.442 -2.067 -1.051; C -0.222 -1.228 -1.998; C 0.586 -0.082 -2.215; H 2.599 0.482 -1.362; H 3.472 -2.531 -0.429; H 3.283 -1.179 0.687; H 1.747 -3.859 0.843; H 3.071 -3.342 1.907; H 1.511 -2.484 1.954; H 0.078 -3.030 -0.691; H -1.178 -1.438 -2.478; H 0.370 0.736 -2.901; C -0.090 1.962 -0.016; O -0.047 3.114 -0.077; C 0.949 0.349 1.678; O 1.613 0.548 2.604", "notes_on_the_results": {"doubts": ["In ωB97M-V, Mo(EtCp)(CO)2⁺ at the neutral's structure is a mixture of spins (⟨S²⟩ is 0.47, against 0.00 for a pure singlet), and no energy is corrected for that."]}, "run_times": ["ωB97X-D3(BJ) relaxations of a neutral species, with its vibrations, and its single points in four functionals and with spin–orbit coupling, and its ions at that structure, its Hartree–Fock orbitals and its dipole in small fields, in PySCF (21 atoms): 3,355 s on 16 vCPUs (AMD EPYC).", "ωB97X-D3(BJ) single points of a neutral and its cation, with the neutral's Hartree–Fock orbitals and G0W0 levels, in PySCF (21 atoms): 1,315 s on 16 vCPUs (AMD EPYC)."]}